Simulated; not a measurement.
{"formula": "Ba2Co3N2", "space_group": "Cmce", "property": "magnetic ground state among collinear orders", "method": {"name": "r²SCAN", "program": "dft", "known_error": "On insulators without a U in our tests, it told rightly whether a magnet has a net moment or is an antiferromagnet in 124 of 135, missed measured ordered moments by 0.4 μB on average, and gave an order to 9 of 22 that really have none. Its competing phases and elements may have used any of our builds. Put on one zero, their energies agreed within 0.13 meV per atom in nine of ten, but about one magnetic run in fifty ended in another state."}, "notes": ["The moments are spins alone, and a site's is that within a sphere whose radius is about 0.4 of its atom's shortest bond.", "A label such as Co1 counts that element's sites, in the structure's order.", "r²SCAN puts the magnetic metals Cr, Fe and Co too low in energy beside many of their compounds, so this crystal's energy above the hull may be too high."], "caution": "Some of these results are doubtful; see the notes after them.", "values": {"magnetic_order": "antiferromagnetic", "kind_of_order_is_decided_in_this_method": true, "net_moment_μB_per_formula_unit": 0.0, "site_moments_μB": {"Co1": [1.7, -1.7, 1.67, -1.67], "Co2": [1.38, -1.38, 1.32, -1.32], "N": [0.15, -0.15, 0.04, -0.04]}, "list_of_orders": [{"order": "the ground state's order (spins opposed in 1/4 of the Co1–Co2 pairs at 2.65 Å, half of the Co2–Co2 pairs at 3.57 Å, 3/4 of the Co1–Co2 pairs at 5.22 Å and half of the Co2–Co2 pairs at 5.25 Å)", "energy_meV_per_magnetic_atom": -93}, {"order": "spins opposed in half of the Co1–Co2 pairs at 2.65 Å, all of the Co2–Co2 pairs at 3.57 Å, half of the Co1–Co2 pairs at 5.22 Å and none of the Co2–Co2 pairs at 5.25 Å", "energy_meV_per_magnetic_atom": -92}, {"order": "spins opposed in half of the Co1–Co2 pairs at 2.65 Å, all of the Co2–Co2 pairs at 3.57 Å, half of the Co1–Co2 pairs at 5.22 Å and all of the Co2–Co2 pairs at 5.25 Å", "energy_meV_per_magnetic_atom": -91}, {"order": "parallel spins", "energy_meV_per_magnetic_atom": 0}]}, "structure": {"cell": {"a": 7.148, "b": 10.497, "c": 7.323}, "sites": [["Ba", "8f", 0, 0.1703, 0.4115], ["Co", "4a", 0, 0, 0], ["Co", "8e", 0.25, 0.4337, 0.25], ["N", "8f", 0, 0.0693, 0.764]], "relaxed_in": "r²SCAN", "starting_structure": "a guess, made by putting other elements into another crystal's structure, and relaxing or resizing it with learned potentials"}, "ground_state": {"method": "r²SCAN", "program": "dft", "energy_above_hull_meV_per_atom": 89}, "notes_on_the_results": {"notes": ["By their coarse meshes of k-points, the list's energies can be several meV off.", "Spins are opposed in 1/4 of the Co1–Co2 pairs at 2.65 Å and in half of the Co2–Co2 pairs at 3.57 Å. The pairs that N bridges at over 140° are Co–N–Co at 3.57 Å (173°), half opposed.", "This is the lowest state found from 17 collinear starts. The list's distances and energies, per Co, are from rougher runs with fewer k-points, on one structure close to the final one. With the two compared states relaxed and with the full k-points, this state lies 87 meV per Co below parallel spins. The list leaves out further states, from −72 up.", "In its magnetic order, a distortion strains the crystal by up to 0.9% and shifts atoms by up to 0.09 Å, which is averaged out in the structure that is given.", "Calculated moments can open a gap as narrow as this crystal's in one that is really a metal, as r²SCAN's do in TaSe₂, though a real gap may also be wider."]}}